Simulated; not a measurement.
{"formula": "C10H18O6", "space_group": "P2_1/c", "property": "electric field gradients and quadrupole couplings", "method": {"name": "r²SCAN+rVV10", "program": "dft", "known_error": "In our tests on 74 crystals, 83 quadrupole couplings of various elements lay typically 10% from the measured ones, and within 25% four times in five, though small ones can be far off."}, "notes": ["The gradients are for atoms at rest. Vzz is the tensor's principal value of largest size. A coupling is the size of eQVzz/h, for the isotope's tabulated quadrupole moment Q (Stone, IAEA, INDC(NDS)-0833, 2021). A site's number counts its element's sites in the structure's order.", "Our tests had no ²H. Where water or a CH₃, NH₃ or NH₄ group turns, a measured coupling is an average, and can be far smaller.", "The remaining notes are on the crystal's structure and ground state.", "In a crystal of molecules, the gap in r²SCAN+rVV10 was typically 35 to 45% narrower than by G₀W₀ in our tests."], "caution": "Some of these results are doubtful; see the notes after them.", "structure": {"cell": {"a": 5.713, "b": 10.733, "c": 8.061, "beta": 89.46}, "sites": [["C", "4e", 0.0098, 0.0717, 0.0028], ["C", "4e", 0.0047, 0.6246, 0.6725], ["C", "4e", 0.2353, 0.1102, 0.0887], ["C", "4e", 0.2309, 0.5872, 0.7569], ["C", "4e", 0.2571, 0.0539, 0.2616], ["H", "4e", -0.0066, 0.7261, 0.6664], ["H", "4e", 0.1435, 0.0914, 0.7525], ["H", "4e", 0.1205, 0.0896, 0.3451], ["H", "4e", 0.1995, 0.7064, 0.4151], ["H", "4e", 0.2435, 0.212, 0.0965], ["H", "4e", 0.3605, 0.6092, 0.9836], ["H", "4e", 0.3852, 0.0806, 0.0133], ["H", "4e", 0.3811, 0.627, 0.6891], ["H", "4e", 0.4019, 0.5841, 0.2514], ["O", "4e", 0.1876, 0.6148, 0.4022], ["O", "4e", 0.2241, 0.6376, 0.921], ["O", "4e", 0.4751, 0.0882, 0.334]], "relaxed_in": "r²SCAN+rVV10", "starting_structure": "a measured one from the Crystallography Open Database"}, "values": {"sites": {"C1": {"Vzz_1e21_V_per_m2": 3.52, "asymmetry": 0.01}, "C2": {"Vzz_1e21_V_per_m2": -0.52, "asymmetry": 0.42}, "C3": {"Vzz_1e21_V_per_m2": -0.57, "asymmetry": 0.41}, "C4": {"Vzz_1e21_V_per_m2": 3.75, "asymmetry": 0.03}, "C5": {"Vzz_1e21_V_per_m2": 3.8, "asymmetry": 0.18}, "H1": {"Vzz_1e21_V_per_m2": 2.73, "asymmetry": 0.02, "isotope": "2H", "quadrupole_coupling_size_MHz": 0.189, "highest_NQR_line_MHz": 0.142}, "H2": {"Vzz_1e21_V_per_m2": 2.72, "asymmetry": 0.02, "isotope": "2H", "quadrupole_coupling_size_MHz": 0.188, "highest_NQR_line_MHz": 0.142}, "H3": {"Vzz_1e21_V_per_m2": 2.59, "asymmetry": 0.05, "isotope": "2H", "quadrupole_coupling_size_MHz": 0.179, "highest_NQR_line_MHz": 0.137}, "H4": {"Vzz_1e21_V_per_m2": 2.91, "asymmetry": 0.18, "isotope": "2H", "quadrupole_coupling_size_MHz": 0.201, "highest_NQR_line_MHz": 0.16}, "H5": {"Vzz_1e21_V_per_m2": 2.72, "asymmetry": 0.03, "isotope": "2H", "quadrupole_coupling_size_MHz": 0.188, "highest_NQR_line_MHz": 0.142}, "H6": {"Vzz_1e21_V_per_m2": 3.37, "asymmetry": 0.15, "isotope": "2H", "quadrupole_coupling_size_MHz": 0.233, "highest_NQR_line_MHz": 0.183}, "H7": {"Vzz_1e21_V_per_m2": 2.75, "asymmetry": 0.04, "isotope": "2H", "quadrupole_coupling_size_MHz": 0.19, "highest_NQR_line_MHz": 0.144}, "H8": {"Vzz_1e21_V_per_m2": 2.58, "asymmetry": 0.05, "isotope": "2H", "quadrupole_coupling_size_MHz": 0.178, "highest_NQR_line_MHz": 0.136}, "H9": {"Vzz_1e21_V_per_m2": 3.37, "asymmetry": 0.16, "isotope": "2H", "quadrupole_coupling_size_MHz": 0.233, "highest_NQR_line_MHz": 0.184}, "O1": {"Vzz_1e21_V_per_m2": -16.4, "asymmetry": 0.92, "Vzz_axis": "at 90° to the line to its nearest atom, an H", "isotope": "17O", "quadrupole_coupling_size_MHz": 10.1, "highest_NQR_line_MHz": 2.72}, "O2": {"Vzz_1e21_V_per_m2": -15.6, "asymmetry": 0.92, "Vzz_axis": "at 87° to the line to its nearest atom, an H", "isotope": "17O", "quadrupole_coupling_size_MHz": 9.67, "highest_NQR_line_MHz": 2.59}, "O3": {"Vzz_1e21_V_per_m2": -16.0, "asymmetry": 0.95, "Vzz_axis": "at 90° to the line to its nearest atom, an H", "isotope": "17O", "quadrupole_coupling_size_MHz": 9.93, "highest_NQR_line_MHz": 2.65}}}, "ground_state": {"method": "r²SCAN+rVV10", "program": "dft", "energy_above_hull_meV_per_atom": 138, "magnetic_order": "none"}, "notes_on_the_results": {"notes": ["By Löwdin's projections, O1's p orbital along the axis of Vzz holds 1.93 electrons, and the two across it 1.50 each on average; O2's p orbital along the axis of Vzz holds 1.90 electrons, and the two across it 1.50 each on average; O3's p orbital along the axis of Vzz holds 1.92 electrons, and the two across it 1.50 each on average. These counts move charge from anions to cations, so they compare only between sites with like neighbours, and to about 0.03 electron. In our tests such counts followed large changes of a gradient, but not always those of about 10%.", "Where the asymmetry is near 1, Vzz's sign and axis say little.", "The remaining notes are on the crystal's structure and ground state.", "Its volume ends 6% smaller than in the measured structure from which it began. The calculation leaves out thermal and zero-point expansion."]}, "run_times": {"this_property": ["r²SCAN+rVV10 single point with electric field gradients (68 atoms, 84 k-points): 25 s on 16 vCPUs (Intel Xeon).", "r²SCAN+rVV10 single point (68 atoms, 84 k-points): 30 s on 16 vCPUs (Intel Xeon).", "Together these used 15 vCPU-minutes."]}}